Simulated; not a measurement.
{"formula": "GdPd3", "space_group": "Pm-3m", "property": "relaxed structure and ground state", "method": {"name": "rVV10", "program": "VASP 6.6.1", "in_general": "The crystal is relaxed with density functional theory in VASP, a plane-wave PAW code, using rVV10, a nonlocal van der Waals functional, with spin. DFT starts from a learned potential's guess (PET-MAD or PET-OMat) where that lies near the starting structure, and from the starting structure too where the guess goes far. A few collinear magnetic orders are tried wherever a moment survives, and the relaxation keeps the starting symmetry unless such an order lowers it. All this is at 0 K, for perfectly ordered crystals, without zero-point energy, spin–orbit coupling or a Hubbard U. VASP gives the energies, forces and stresses, and our own optimiser moves the atoms and the cell, with the stress corrected for the finite cutoff."}, "caution": "Some of these results are doubtful; see the notes after them.", "structure": {"cell": {"a": 4.177}, "sites": [["Gd", "1a", 0, 0, 0], ["Pd", "3c", 0, 0.5, 0.5]], "relaxed_in": "rVV10", "starting_structure": "a measured one from the Crystallography Open Database", "before_relaxation": {"space_group": "Pm-3m", "cell": {"a": 4.08}, "sites": [["Gd", "1a", 0, 0, 0], ["Pd", "3c", 0, 0.5, 0.5]]}}, "values": {"volume_Å3_per_atom": 18.23, "density_g_per_cm3": 10.85, "formation_energy_eV_per_atom": -0.858, "band_gap_eV": 0.0, "magnetic_order": "antiferromagnetic", "net_spin_moment_μB_per_formula_unit": 0.0, "largest_atomic_spin_moment_μB": 6.94}, "measured": ["Measured at an unlisted temperature: a = 4.080 Å (Pramana, Journal of Physics 22, 329, 1984; COD 1522422). The relaxed volume is 7.3% larger."], "notes_on_the_results": {"notes": ["Relaxed GdPd₃: space group Pm-3m, 4 atoms in the primitive cell, 18.23 Å³ per atom, 10.85 g/cm³", "Neighbours: Gd has 12 Pd at 2.95 Å [cuboctahedron]. Pd has 4 Gd at 2.95 Å and 8 Pd at 2.95 Å [cuboctahedron].", "Formation energy: −0.858 eV per atom, from hcp Gd (space group P6_3/mmc, antiferromagnetic in rVV10, unlike the real metal) and fcc Pd (space group Fm-3m, ferromagnetic in rVV10, unlike the real metal).", "Magnetism: undecided, since the lowest states are too close to rank with confidence. One has a net moment of 7.1 μB per formula unit, and the results here are for another, which is antiferromagnetic, with no net moment. Spins are opposed in all of the Gd–Gd pairs at 4.18 Å and in none at 5.91 Å. The spins form alternating (111) layers, 2.4 Å apart. The moments within atomic spheres, whose radii are about 0.4 of each atom's shortest bond and so grow with it, are Gd ±6.94 μB.", "This is the lowest state found from four collinear starts. On the structure relaxed from parallel spins, rougher runs with fewer k-points give the states these energies in meV per Gd, by the share of Gd–Gd pairs that are opposed: this order (all at 4.18 Å), −1.2; parallel, 0; 2/3 at 4.18 Å, 0.0; 1/3 at 4.18 Å, +1.3. With the full k-points, and relaxed only where that promised a gain, this state lies 3.0 meV per Gd below parallel spins. Relaxing this order promised next to no gain, so its structure is the one to which the parallel start relaxed.", "Band gap (rVV10): none, so it is a metal. The density of states at the Fermi level, averaged over about 0.1 eV, is 0.33 per eV per atom."]}, "run_times": {"this_calculation": ["VASP, rVV10 single point, 7 runs (spin-polarised): from 20 s (4 atoms, 54 k-points, light settings) to 3.1 min (8 atoms, 9×9×9 k-mesh) on 16 vCPUs, summing to 11 min.", "The learned potential PET-OMat, finite-difference Hessian to precondition DFT's relaxation, 2 runs (4 atoms): 10 s each on 4 vCPUs (AMD EPYC).", "VASP, rVV10 relaxation, 2 runs (4 atoms, spin-polarised, 3 steps): 77 s (256 k-points) and 4.9 min (1,458 k-points) on 16 vCPUs (AMD EPYC).", "VASP, rVV10 single point with band energies (8 atoms, 9×9×9 k-mesh, bands at 47 k-points, spin-polarised): 5.0 min on 16 vCPUs (AMD EPYC).", "Together these used 5.9 vCPU-hours."]}}